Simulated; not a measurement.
{"formula": "La3Co3Sn", "space_group": "P6_3/m", "property": "Bader charges", "method": {"name": "r²SCAN, with Bader's analysis of the density", "program": "our DFT code", "known_error": "In our tests on over 100 crystals, our DFT code's and VASP's mean charges of an element differed by 0.01 e in the median, and by about 0.3 e at most, in perchlorates, where our DFT code's match a calculation with all the electrons."}, "notes": ["A Bader charge is not an oxidation state: in a salt it's usually smaller, and in an alloy it also counts how the atoms share the space.", "Our own script averages the atoms' charges, and gives any maximum of the density on a bond between two like atoms of a non-metal or metalloid to those atoms.", "Electrons between the atoms, as in an electride, count as an atom's unless the density has a maximum there.", "The values leave out spin–orbit coupling.", "The remaining notes are on the crystal's structure and ground state.", "r²SCAN puts the magnetic metals Cr, Fe and Co too low in energy beside many of their compounds, so one that has been made can seem unstable, most of all where that element is among its competing phases.", "r²SCAN can give a metal moments that are too large, or that the real one lacks, and can choose the wrong order."], "caution": "The crystal's structure or ground state is in some doubt; see the notes after the results.", "values": {"mean_charges_e": {"La": 1.13, "Co": -0.59, "Sn": -1.6}, "mean_basin_volumes_Å3": {"La": 27.1, "Co": 16.2, "Sn": 44.2}}, "structure": {"cell": {"a": 10.222, "c": 3.844}, "sites": [["La", "6h", 0.3784, 0.0605, 0.25], ["Co", "6h", 0.0179, 0.8708, 0.25], ["Sn", "2c", "1/3", "2/3", 0.25]], "relaxed_in": "r²SCAN", "starting_structure": "a calculated one from the Alexandria database"}, "ground_state": {"method": "r²SCAN", "program": "our DFT code", "energy_above_hull_meV_per_atom": 146, "magnetic_order": "antiferromagnetic", "kind_of_order_is_decided_in_this_method": false}, "notes_on_the_results": {"notes": ["The remaining notes are on the crystal's structure and ground state.", "The magnetic order is undecided, since the lowest states are too close to rank with confidence.", "In its magnetic order, a distortion strains the crystal by up to 0.2% and shifts atoms by up to 0.04 Å, which is averaged out in the structure that is given."]}, "run_times": {"this_property": ["Our DFT code, r²SCAN single point with Bader charges (28 atoms, 234 k-points, spin-polarised): 26 min on 16 vCPUs (Intel Xeon)."]}}